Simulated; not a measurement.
{"property": "how strain changes a hop's barrier", "host": "wurtzite GaN", "formula": "GaN", "defect": "an interstitial Cl", "symbol": "Cl_i", "method": "Plane-wave PAW DFT, in a supercell of 156 sites with one k-point away from Γ, Gaussian smearing of 0.01 eV and no symmetry, at 0 K and without vibrations, dispersion or spin–orbit coupling. The starts are the lowest form and the highest saddle of the lowest path for long-range travel that a search with elastic bands had found in r²SCAN, without strain and with an older build. r²SCAN relaxed the atoms to 0.005 eV/Å without strain, and to 0.01 at each strain of the series. The saddle, to twice those forces, came from a minimum-mode search that tested its curvature and order once but not its ends, and was mostly followed by relaxations across that mode and our own Newton steps along it. HSE06 and PBEsol each moved the atoms again, without strain. Each method has its own lattice and elastic constants, and its cutoff's middle is 570 eV in r²SCAN, 510 eV in HSE06 and 510 eV in PBEsol. Each relaxed cell was searched for lower electronic states. A strained one starts from the unstrained structure and magnetic order, so another form may come lower under strain. Dipoles come from the stress less the perfect supercell's, averaged over the defect's own symmetry. Charged formation energies have Kumagai and Oba's correction, with r²SCAN's static permittivity and its slope in the strain. Their dipoles take the band edge's own slope, in place of the program's estimated offset. A barrier is a plain difference of energies.", "known_error": "This kind missed its check against measurements. The main methods missed five measured migration volumes, all small, by 93% of their mean size on average. Only one was in a host with a gap, germanium, where r²SCAN has the right sign but over twice the size. No saddle's anisotropy was checked. A migration volume can depend on the supercell's size, mostly in oxides and Ge. In r²SCAN a larger supercell changed 13 of 77 migration volumes by over 10% and 0.5 Å³, with a median of 19% among those. Ten of them were among the 32 in oxides, and two among the five in Ge.", "definitions": "Strain and stress are positive in tension. The conventional cell's a lies along x and its b in the plane of x and y, and tensors are listed as xx, yy, zz, yz, xz and xy. The elastic dipole is minus the formation energy's slope in the strain, with the atoms' chemical potentials fixed. The relaxation volume is that energy's slope in the pressure, where 1 Å³ is 6.24 meV/GPa. It's the crystal's change of volume at a fixed number of sites. An atom's listed neighbours are only its nearest, and may leave out bonds that are over about a tenth longer. A charged defect's values depend on where its electrons go, and have the Fermi level tied to the valence band's top unless they name the conduction band. Where a strain splits either edge, dipoles and slopes take its mean. The barrier is the saddle's energy over the lowest form's, which needn't lie beside it, and leaves out the defect's formation. The migration dipole is the saddle's less the mean over the lowest form's orientations, and a positive migration volume means that pressure raises the barrier. Under biaxial strain the crystal is a film on the named plane with a free face, and under uniaxial stress a bar along the named direction with free sides, both by linear elasticity. Slopes are for the printed orientation under each equivalent plane or direction. The series takes at each sign the one that lowers the energy most, as if the defect could turn, and does so for the form and the saddle separately, so it gives the easiest copy of this hop, which needn't be enough for long-range travel. The barrier's slopes hold only while a strain splits the lowest form's orientations by less than kT.", "notes": ["Another form lay within 0.15 eV of the lowest, and could fall below it under strain.", "This charge needn't be the stable one at a given Fermi level.", "Without strain, one such path runs only within one plane, or any equivalent one, and the search found none as low that spreads further."], "host_crystal": {"space_group": "P6_3mc", "a_b_c_Å": {"r²SCAN": [3.184, 3.184, 5.184], "HSE06": [3.185, 3.185, 5.178], "PBEsol": [3.183, 3.183, 5.185]}, "volume_per_atom_Å3": {"r²SCAN": 11.38, "HSE06": 11.37, "PBEsol": 11.37}, "bulk_modulus_GPa": {"r²SCAN": 196, "HSE06": 199, "PBEsol": 189}, "elastic_constants_in_r²SCAN_GPa": {"C11": 362, "C12": 133, "C13": 94, "C33": 400, "C44": 98, "C66": 115}, "band_gap_eV": {"r²SCAN": 2.37, "HSE06": 3.22, "PBEsol": 1.89}, "gap_under_pressure_meV_per_GPa": {"r²SCAN": 35.7, "HSE06": 38.6, "PBEsol": 34.9}}, "lowest_form": {"charge": -1, "net_spin_μB": 0, "structure_in_r²SCAN": {"point_group_within_0.1_Å": "3m", "in_words": "One Cl lies between the sites, with 1 Ga at 2.06 Å and 1 N at 2.27 Å. One Ga lies between the sites, with 3 N at 1.98 Å, 1 Cl at 2.06 Å, 1 N at 2.17 Å and 3 Ga at 2.67 Å. One N lies between the sites, with 4 Ga at 1.88 to 1.91 Å. A site of Ga, which in the perfect crystal has 4 neighbours at a mean 1.95 Å, is empty, with 3 N at 2.17 to 2.18 Å from its middle. A site of N, which in the perfect crystal has 4 neighbours at a mean 1.95 Å, is empty, with 3 Ga at 2.05 to 2.06 Å from its middle. The host's other largest moves are N by 0.33 Å, N by 0.32 Å, N by 0.32 Å and N by 0.31 Å.", "nearest_atoms_Å": ["Ga 0.00 0.00 -2.09", "N 0.00 0.00 2.25", "Cl 0.01 0.00 -0.03", "Ga -0.01 -0.01 4.12", "Ga 1.61 0.93 1.80", "Ga 0.00 -1.86 1.79", "Ga -1.61 0.93 1.79", "N 1.71 0.99 -1.95", "N 0.00 -1.97 -1.96", "N -1.72 0.98 -1.95", "N 0.00 0.00 -4.25", "N 1.78 1.02 3.75", "N 0.00 -2.06 3.74", "N -1.78 1.02 3.74", "Ga 1.73 1.01 -3.85", "Ga -0.01 -2.00 -3.85", "Ga -1.75 0.99 -3.85"]}, "Bader_charges_and_volumes_in_r²SCAN": "Cl -0.73 e and 18.2 Å³; Ga +1.67 e and 8.2 Å³; N -1.60 e and 11.0 Å³; the perfect host's Ga +1.67 e and 9.2 Å³; the perfect host's N -1.67 e and 13.6 Å³", "elastic_dipole_eV": {"r²SCAN": [16.8, 16.8, 45.4, 0.0, 0.0, 0.0], "HSE06": [17.1, 17.1, 45.5, 0.0, 0.0, 0.0], "PBEsol": [15.7, 15.7, 43.2, 0.0, 0.0, 0.0]}, "relaxation_volume_Å3": {"r²SCAN": 21.5, "HSE06": 21.4, "PBEsol": 21.0}, "relaxation_volume_with_the_Fermi_level_at_the_conduction_band_Å3": {"r²SCAN": 15.8, "HSE06": 15.2, "PBEsol": 15.4}}, "saddle": {"charge": -1, "net_spin_μB": 0, "structure_in_r²SCAN": {"point_group_within_0.1_Å": "m", "in_words": "One Cl lies between the sites, with 3 Ga at 2.20 to 2.31 Å, 3 N at 2.48 to 2.52 Å and 1 Ga at 2.62 Å. One N lies between the sites, with 3 Ga at 1.84 to 1.95 Å and 1 Ga at 2.19 Å. A site of N, which in the perfect crystal has 4 neighbours at a mean 1.95 Å, is empty, with 3 Ga at 2.04 to 2.10 Å and 1 Ga at 2.51 Å from its middle. The host's other largest moves are N by 0.82 Å, Ga by 0.56 Å, Ga by 0.52 Å and N by 0.47 Å.", "nearest_atoms_Å": ["N 0.58 0.11 0.91", "Cl -1.06 -0.22 -0.93", "Ga 2.16 1.06 0.80", "Ga 0.49 -1.77 0.80", "Ga -1.11 1.10 0.97", "Ga 0.55 0.10 3.10", "Ga 0.44 0.13 -2.49", "Ga -2.64 0.13 -2.45", "N -2.78 0.11 0.84", "N -1.11 1.22 -3.00", "Ga -1.10 -2.64 -1.93"]}, "Bader_charges_and_volumes_in_r²SCAN": "Cl -0.69 e and 15.9 Å³; N -1.67 e and 13.1 Å³", "elastic_dipole_eV": {"r²SCAN": [23.3, 26.6, 47.3, -0.7, 0.0, 0.0], "HSE06": [23.6, 26.9, 47.3, -0.6, 0.0, 0.0], "PBEsol": [22.1, 25.2, 44.5, -0.5, 0.0, 0.0]}, "relaxation_volume_Å3": {"r²SCAN": 26.5, "HSE06": 26.3, "PBEsol": 25.9}, "relaxation_volume_with_the_Fermi_level_at_the_conduction_band_Å3": {"r²SCAN": 20.7, "HSE06": 20.1, "PBEsol": 20.3}}, "hop": {"largest_moves_between_its_ends": "Cl by (-1.7, 0.0, 0.0) Å, N by (0.0, 0.0, -1.2) Å and N by (0.0, 0.0, 1.2) Å", "barrier_eV": {"r²SCAN": 1.27, "HSE06": 1.2, "PBEsol": 1.15}, "migration_dipole_eV": {"r²SCAN": [6.5, 9.8, 1.9, -0.7, 0.0, 0.0], "HSE06": [6.6, 9.8, 1.8, -0.6, 0.0, 0.0], "PBEsol": [6.5, 9.6, 1.2, -0.5, 0.0, 0.0]}, "migration_volume_Å3": {"r²SCAN": 4.9, "HSE06": 4.9, "PBEsol": 4.9}, "slopes_of_the_barrier": {"meV_per_%_of_biaxial_strain": {"(0 0 1)": {"r²SCAN": -154, "HSE06": -156, "PBEsol": -155}}, "meV_per_%_of_strain_under_uniaxial_stress": {"[1 0 0]": {"r²SCAN": -30, "HSE06": -31, "PBEsol": -31}, "[1 1 0], [0 1 0]": {"r²SCAN": -63, "HSE06": -64, "PBEsol": -62}}}, "classical_rates_with_an_assumed_prefactor_of_1e13_per_s": {"at_400_°C": {"log10_of_hops_per_s": {"r²SCAN": 3.5, "HSE06": 4.0, "PBEsol": 4.4}, "factor_at_1_GPa_of_pressure": {"r²SCAN": 0.59, "HSE06": 0.59, "PBEsol": 0.59}, "range_of_the_methods_in_decades": 0.9}, "at_1000_°C": {"log10_of_hops_per_s": {"r²SCAN": 8.0, "HSE06": 8.2, "PBEsol": 8.4}, "factor_at_1_GPa_of_pressure": {"r²SCAN": 0.75, "HSE06": 0.76, "PBEsol": 0.76}, "range_of_the_methods_in_decades": 0.5}}}, "agreement_of_the_methods": "Each of the defect's volumes and slopes has 3 methods. Of the 8 that aren't close to zero, they agree on every sign, and their range is a median 2% of the largest size.", "series_in_r²SCAN": {"hydrostatic_pressure": {"volume_change_%": [-1.5, 0.0, 1.5], "pressure_GPa": [3.05, 0.0, -2.84], "lowest_form": {"mean_distance_from_Cl_to_its_1_nearest_Ga_Å": [2.054, 2.059, 2.064]}, "saddle": {"mean_distance_from_Cl_to_its_3_nearest_Ga_Å": [2.23, 2.241, 2.253]}, "barrier_eV": [1.36, 1.268, 1.179]}, "biaxial_strain_on_(0 0 1)": {"strain_%": [-2.0, -1.0, 0.0, 1.0, 2.0], "stress_GPa": [-9.67, -4.67, 0.0, 4.32, 8.31], "volume_change_per_unit_strain": 1.53, "lowest_form": {"mean_distance_from_Cl_to_its_1_nearest_Ga_Å": [2.053, 2.056, 2.059, 2.061, 2.063]}, "saddle": {"mean_distance_from_Cl_to_its_3_nearest_Ga_Å": [2.224, 2.233, 2.241, 2.251, 2.261]}, "barrier_eV": [1.588, 1.425, 1.268, 1.118, 0.98]}, "uniaxial_stress_along_[1 0 0]_unless_another_is_named": {"strain_%": [-1.0, 0.0, 1.0], "stress_GPa": [-3.1, 0.0, 2.98], "volume_change_per_unit_strain": 0.52, "lowest_form": {"mean_distance_from_Cl_to_its_1_nearest_Ga_Å": [2.058, 2.059, 2.06]}, "saddle": {"direction": ["[1 0 0]", null, "[1 1 0]"], "mean_distance_from_Cl_to_its_3_nearest_Ga_Å": [2.239, 2.241, 2.245]}, "barrier_eV": [1.3, 1.268, 1.211]}}, "run_times": ["r²SCAN relaxation and search for lower states of the perfect supercell, in the DFT code (156 atoms): 181 s on 8 vCPUs (AMD EPYC).", "r²SCAN relaxation and search for lower states, in the DFT code (157 atoms): 237 s on 8 vCPUs (AMD EPYC).", "r²SCAN relaxations and searches for lower states under strain of the perfect supercell, in the DFT code, 4 runs (156 atoms): 207 to 513 s each on 8 vCPUs (AMD EPYC).", "r²SCAN relaxations and searches for lower states under strain, in the DFT code (157 atoms): 1,298 s on 8 vCPUs (AMD EPYC).", "r²SCAN saddle search and search for lower states, in the DFT code (157 atoms): 856 s on 8 vCPUs (AMD EPYC).", "r²SCAN saddle searches and searches for lower states under strain, in the DFT code (157 atoms): 2,645 s on 8 vCPUs (AMD EPYC).", "HSE06 relaxation and search for lower states of the perfect supercell, in the DFT code (156 atoms): 30 s on one H200.", "HSE06 relaxation and search for lower states, in the DFT code (157 atoms): 27 s on one H200.", "HSE06 saddle search and search for lower states, in the DFT code (157 atoms): 31 s on one H200.", "PBEsol relaxation and search for lower states of the perfect supercell, in the DFT code (156 atoms): 77 s on 8 vCPUs (AMD EPYC).", "PBEsol relaxation and search for lower states, in the DFT code (157 atoms): 179 s on 8 vCPUs (AMD EPYC).", "PBEsol saddle search and search for lower states, in the DFT code (157 atoms): 161 s on 8 vCPUs (AMD EPYC)."]}